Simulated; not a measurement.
{"formula": "YPd2Al9", "space_group": "I4_1/amd", "property": "electric field gradients and quadrupole couplings", "method": {"name": "r²SCAN", "program": "our DFT code", "known_error": "In our tests on 74 crystals, 83 quadrupole couplings of various elements lay typically 10% from the measured ones, and within 25% four times in five, though small ones can be far off."}, "notes": ["The gradients are for atoms at rest. Vzz is the tensor's principal value of largest size. A coupling is the size of eQVzz/h, for the isotope's tabulated quadrupole moment Q (Stone, IAEA, INDC(NDS)-0833, 2021). A site's number counts its element's sites in the structure's order.", "The gradient at Pd is what is left of large parts that cancel. In our repeats of gradients over 0.3 × 10²¹ V/m² that passed our other checks, our DFT code's and VASP's sizes differed by over a quarter at 3 of 36 sites of Pd and 12 of 55 of Pt."], "caution": "Some of these results are doubtful; see the notes after them.", "values": {"sites": {"Y": {"Vzz_1e21_V_per_m2": -1.16, "asymmetry": 0.0}, "Pd": {"Vzz_1e21_V_per_m2": 2.88, "asymmetry": 0.18, "isotope": "105Pd", "quadrupole_coupling_size_MHz": 46.0, "highest_NQR_line_MHz": 13.7}, "Al1": {"Vzz_1e21_V_per_m2": -0.01}, "Al2": {"Vzz_1e21_V_per_m2": -0.91, "asymmetry": 0.86, "Vzz_axis": "at 44° to its shortest bond (to Pd)", "isotope": "27Al", "quadrupole_coupling_size_MHz": 3.24, "highest_NQR_line_MHz": 0.878}}}, "structure": {"origin_choice": 2, "cell": {"a": 10.684, "c": 7.043}, "sites": [["Y", "4a", 0, 0.75, 0.125], ["Pd", "8d", 0, 0, 0.5], ["Al", "4b", 0, 0.25, 0.375], ["Al", "32i", 0.122, 0.0485, 0.1807]], "relaxed_in": "r²SCAN", "starting_structure": "a calculated one from the Alexandria database"}, "ground_state": {"method": "r²SCAN", "program": "our DFT code", "energy_above_hull_meV_per_atom": 92, "magnetic_order": "none"}, "notes_on_the_results": {"notes": ["By Löwdin's projections, Al1's p orbital along the axis of Vzz holds 0.76 electrons, and the two across it 0.71 each on average; Al2's p orbital along the axis of Vzz holds 0.78 electrons, and the two across it 0.73 each on average. These counts move charge from anions to cations, so they compare only between sites with like neighbours, and to about 0.03 electron. In our tests an imbalance of under 0.2 electron followed the gradient poorly.", "At Y and Pd, a coarser mesh of k-points may change the gradient by up to a quarter, or by 0.04 × 10²¹ V/m² where it is small.", "At Al1 the asymmetry comes out as 0.00, with Vzz along c, and 27Al's coupling and highest NQR line as 0.049 and 0.015 MHz. Only Vzz is given as a value, and it shows only that the gradient is near zero, since in a metal so small a one may be mostly the k-mesh's noise.", "Where the asymmetry is near 1, Vzz's sign and axis say little."]}, "run_times": {"this_property": ["Our DFT code, r²SCAN single point with electric field gradients, 2 runs (24 atoms): 12 s (256 k-points) and 13 s (500 k-points) on 16 vCPUs (AMD EPYC).", "Our DFT code, r²SCAN single point (24 atoms, 256 k-points): 12 s on 16 vCPUs (AMD EPYC).", "Together these used 9.9 vCPU-minutes."]}}